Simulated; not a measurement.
{"formula": "Sc5Co6Al", "space_group": "Cmmm", "property": "magnetic ordering temperature, exchange couplings and magnons", "method": {"name": "r²SCAN linear response, with a classical Monte Carlo", "program": "The DFT code and UppASD 6.0.2"}, "notes": ["The spins are turned slightly, with all the electrons free to relax, and the energy is mapped on E = −Σ J e·e over pairs of unit vectors, so a positive J favours parallel spins.", "The Curie–Weiss temperature is much rougher than an ordering temperature, and can have the wrong sign where couplings compete.", "A coupling's neighbours are the number of such pairs that an atom of its first site has, on average.", "An element's sites are numbered as they come in the structure.", "The remaining notes are on the crystal's structure and ground state.", "r²SCAN puts the magnetic metals Cr, Fe and Co too low in energy beside many of their compounds, so one that has been made can seem unstable, most of all where that element is among its competing phases.", "r²SCAN can give a metal moments that are too large, or that the real one lacks, and can choose the wrong order."], "caution": "Some of these results are doubtful; see the notes after them.", "values": {"neel_temperature_K": 558, "mean_field_temperature_K": 661, "curie_weiss_temperature_K": 169, "model_keeps_the_order": true, "magnon_bandwidth_meV": 487, "fastest_magnon_speed_km_per_s": 110, "slowest_magnon_speed_km_per_s": 49, "mean_spins_by_hirshfeld_partitioning_μB": {"Co1": 1.01, "Co2": 1.03}, "chief_couplings": [{"pair": "Co2–Co2", "distance_Å": 2.97, "neighbours": 1, "spins": "opposed", "J_meV": -2.5}, {"pair": "Co2–Co2", "distance_Å": 3.12, "neighbours": 1, "spins": "opposed", "J_meV": 11.7}, {"pair": "Co2–Co2", "distance_Å": 3.17, "neighbours": 2, "spins": "parallel", "J_meV": 24.1}, {"pair": "Co2–Co2", "distance_Å": 6.16, "neighbours": 2, "spins": "parallel", "J_meV": 7.5}, {"pair": "Co1–Co1", "distance_Å": 2.97, "neighbours": 1, "spins": "opposed", "J_meV": -4.6}, {"pair": "Co1–Co1", "distance_Å": 3.12, "neighbours": 1, "spins": "opposed", "J_meV": 5.0}, {"pair": "Co1–Co2", "distance_Å": 3.08, "neighbours": 4, "spins": "parallel", "J_meV": 20.3}, {"pair": "Co1–Co2", "distance_Å": 4.28, "neighbours": 4, "spins": "opposed", "J_meV": -6.7}, {"pair": "Co1–Co2", "distance_Å": 4.38, "neighbours": 4, "spins": "opposed", "J_meV": -3.5}, {"pair": "Co1–Co2", "distance_Å": 6.25, "neighbours": 4, "spins": "parallel", "J_meV": 7.7}]}, "structure": {"cell": {"a": 4.396, "b": 13.217, "c": 6.087}, "sites": [["Sc", "2a", 0, 0, 0], ["Sc", "4i", 0, 0.3328, 0], ["Sc", "4j", 0, 0.338, 0.5], ["Co", "4l", 0, 0.5, 0.256], ["Co", "8n", 0, 0.1635, 0.2562], ["Al", "2d", 0, 0, 0.5]], "relaxed_in": "r²SCAN", "starting_structure": "a calculated one from the Alexandria database"}, "ground_state": {"method": "r²SCAN", "program": "dft", "energy_above_hull_meV_per_atom": 27, "magnetic_order": "antiferromagnetic"}, "notes_on_the_results": {"notes": ["In this calculation it is a metal. The spins of Co1 and Co2 are given the atoms' own moments, by Hirshfeld's partitioning, since the DFT code's figure for the moment that turns with each is much smaller, or of the other sign. The magnons depend on that choice, and are rough.", "All of one atom's couplings add up to: Co1 +177, Co2 +168 meV. In such a sum each counts as positive where it favours this order. The model fades them out between 12 and 24 Å, and each sum is of the faded ones, though the chief couplings are given whole. Couplings that aren't listed change these sums markedly. In the model, parallel spins lie 64 meV per spin above this order, with the structure held.", "In the model this order is stable against every small turn, so no spiral, canting or other order lies lower.", "Moments this small change their size as they turn, which the model leaves out, so the temperatures may be wrong by a factor of two or more.", "The magnons are from linear spin-wave theory without anisotropy. The higher magnons would be broadened by the electrons' spin flips. The model holds these small moments at a fixed size, so its magnons may be far off.", "The response is on a k-mesh of 576 points, with a smearing of 0.1 eV.", "A metal's distant couplings converge slowly. In our test on 142 metals of up to 16 atoms, by the force theorem, a k-mesh 1.5 times as fine, with the couplings faded out by 36 Å, changed the mean-field temperature by a median 1%. It changed those stiffnesses and magnon speeds that we would give as values by a median 3%, and one in ten by over 14%, and it reversed the order's stability against small turns in 9 of the metals."]}, "run_times": {"this_property": ["r²SCAN single point (12 atoms, 72 k-points, spin-polarised, light settings): 19 s on 4 vCPUs (AMD EPYC).", "r²SCAN single point with exchange couplings (12 atoms, 576 k-points, spin-polarised): 22 min on 16 vCPUs (Intel Xeon).", "UppASD, classical Heisenberg Monte Carlo temperature scan with the model's ground state and spin waves (6 spins and 5,854 couplings per cell, supercells of some thousands of spins): 6.8 min on 4 vCPUs (AMD EPYC).", "Together these used 6.4 vCPU-hours."]}}